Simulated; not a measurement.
{"formula": "C16H15N3O2S", "space_group": "P-1", "property": "refractive index and optical absorption", "method": {"name": "r²SCAN+rVV10 by independent particles, moved to HSE06's gap, without excitons, local fields, phonons or spin–orbit coupling", "program": "dft", "known_error": "In our tests on three crystals of molecules or rare-gas atoms the refractive index was 6 to 9% too high, partly because their relaxed cells are denser than the measured ones."}, "notes": ["Local fields, which are strong in a molecule or a molecular ion, would lower the index most along its bonds, and can halve the birefringence, though they hardly changed a carbonate's.", "The onsets rest on HSE06's gap, which is too narrow in such crystals, and leave out excitons, which lower a real edge and so take back much of that error, or reverse it. In our two tests, that gap lay 0.3 and 0.4 eV above the measured edge of absorption.", "The remaining notes are on the crystal's structure and ground state.", "In a crystal of molecules, the gap in r²SCAN+rVV10 was typically 35 to 45% narrower than by G₀W₀ in our tests."], "caution": "The crystal's structure or ground state is in some doubt; see the notes after the results.", "values": {"refractive_index_at_long_wavelengths": 1.91, "electronic_permittivity": 3.73, "refractive_index_at_589_nm": 2.06, "refractive_index_at_589_nm_by_polarisation": {"at 36° from b": 1.61, "at 35° from a": 1.92, "at 50° from c": 2.64}, "birefringence_at_long_wavelengths": 0.714, "birefringence_at_589_nm": 1.032, "abbe_number": 5.5, "onset_of_direct_absorption_at_1_per_μm_eV": 2.87, "onset_above_band_gap_eV": 0.0, "onset_of_direct_absorption_at_10_per_μm_eV": 2.91, "direct_absorption_at_589_nm_per_μm": 0, "efficiency_of_an_ideal_solar_cell_0.5_μm_thick_by_direct_absorption_percent": 6.2}, "structure": {"cell": {"a": 8.148, "b": 8.056, "c": 10.557, "alpha": 91.15, "beta": 91.48, "gamma": 86.05}, "sites": [["C", "2i", -0.0675, 0.1446, 0.1275], ["C", "2i", 0.1405, 0.7616, 0.9706], ["C", "2i", -0.0377, 0.3088, 0.9446], ["C", "2i", 0.1036, 0.1189, 0.1414], ["C", "2i", 0.3243, 0.7415, -0.0145], ["C", "2i", 0.1662, 0.0154, 0.2445], ["C", "2i", 0.133, 0.2869, 0.9588], ["C", "2i", 0.2624, 0.416, 0.3516], ["C", "2i", 0.2981, 0.3159, 0.4555], ["C", "2i", 0.2047, 0.1922, 0.056], ["C", "2i", 0.3615, 0.0924, 0.6764], ["C", "2i", 0.4125, 0.6847, 0.5821], ["C", "2i", 0.3906, 0.4641, 0.2798], ["C", "2i", 0.4474, 0.5854, 0.6863], ["C", "2i", 0.4606, 0.2611, 0.4908], ["C", "2i", 0.4984, 0.1536, 0.5998], ["H", "2i", 0.1435, 0.9122, 0.805], ["H", "2i", -0.0898, 0.3823, 0.8666], ["H", "2i", 0.0759, 0.9631, 0.3039], ["H", "2i", 0.1354, 0.4548, 0.3282], ["H", "2i", 0.2078, -0.0094, 0.5378], ["H", "2i", 0.3657, 0.8026, 0.0732], ["H", "2i", 0.3682, 0.6102, 0.9891], ["H", "2i", 0.3833, 0.7967, 0.9065], ["H", "2i", 0.3409, 0.1727, 0.7601], ["H", "2i", 0.2858, 0.7182, 0.5545], ["H", "2i", 0.3459, 0.5445, 0.7392], ["H", "2i", 0.2084, 0.3459, 0.892], ["H", "2i", 0.4001, 0.969, 0.711], ["H", "2i", 0.3641, 0.542, 0.1984], ["H", "2i", 0.3371, 0.1732, 0.0673], ["O", "2i", 0.0044, 0.7728, 0.5353], ["O", "2i", 0.1126, 0.377, 0.6507], ["N", "2i", 0.2049, 0.0827, 0.6064], ["N", "2i", 0.3216, 0.9842, 0.268], ["N", "2i", 0.3479, 0.8855, 0.373], ["S", "2i", 0.1337, 0.2596, 0.5467]], "relaxed_in": "r²SCAN+rVV10", "starting_structure": "a measured one from the Crystallography Open Database"}, "ground_state": {"method": "r²SCAN+rVV10", "program": "dft", "energy_above_hull_meV_per_atom": 256, "magnetic_order": "none"}, "notes_on_the_results": {"notes": ["Every transition is moved up by 0.67 eV, which makes the least direct gap 2.87 eV, as in HSE06. That is also its band gap.", "The transition across r²SCAN+rVV10's least direct gap, at Γ, is allowed: its Kane energy 2|p|²/m is 2.81 eV, as a mean over polarisations.", "Some polarisation reaches 1 per μm at 2.87 eV, and each has done so by 3.88 eV. But they don't all reach it at once until 4.10 eV.", "Up to 10 eV, the mean ε₂, smoothed by 0.1 eV, has peaks of 6.2 at 3.4 eV, 3.9 at 5.8 eV and 1.3 at 7.0 eV.", "The mean indices, the absorption, its onsets and the efficiency are from n and k averaged over the three principal polarisations, whose permittivities are the eigenvalues of the complex tensor. The electronic permittivity is the mean of those eigenvalues in the static limit, and so needn't be the mean index squared.", "Sunlight (AM1.5G) offers 2.6 mA/cm² above the band gap of 2.87 eV, of which a film 500 nm thick on a mirror, with no reflection at its front, absorbs 2.6. With only the radiative loss of a perfect absorber with that gap, a film's efficiency would be 6.2%.", "The remaining notes are on the crystal's structure and ground state.", "The crystal's relaxation moved far from the starting structure.", "Its volume ends 9% smaller than in the measured structure from which it began. The calculation leaves out thermal and zero-point expansion."]}, "run_times": {"this_property": ["HSE06 single point with band energies (74 atoms, 18 k-points, bands at 6 k-points): 38 s on 32 vCPUs (Intel Xeon).", "r²SCAN+rVV10 single point with independent-particle optics (74 atoms, 24 k-points, 284 bands, k·p interpolation between the k-points): 64 s on 16 vCPUs (Intel Xeon).", "r²SCAN+rVV10 single point with independent-particle optics (74 atoms, 24 k-points, 1 k-point for the optics, 95 empty bands): 54 s on 16 vCPUs (Intel Xeon).", "Together these used 52 vCPU-minutes."]}}